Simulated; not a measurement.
{"formula": "CaAg2Ge2", "space_group": "I4/mmm", "property": "thermal expansion", "method": {"name": "the quasi-harmonic approximation to first order (Grüneisen's relation), by finite displacements in r²SCAN", "program": "The DFT code for the forces and stresses, with our own scripts for the phonons and their sums", "known_error": "In our test of r²SCAN on 24 metals, mostly elements, the mean coefficient near 300 K was typically 10% from the measured one, and nine in ten were within 27%, while along an axis r²SCAN and PBEsol differed by up to 7 × 10⁻⁶/K in seven metals, and by 17 in a layered one."}, "notes": ["The phonons are frozen waves at 3 special wavevectors, in supercells of up to 10 atoms, with the crystal pulled and pushed by up to 0.8%.", "The modes and the stiffness are kept as at 0 K, so above 300 K a real crystal's coefficient usually rises further than these do.", "The full quasi-harmonic approximation, which lets the crystal soften as it swells, is no surer than the first order. Here the full approximation takes each frequency as a straight line in the strain. In our test on seven cubic crystals, a fifth to a third of its rise over the first-order value came from that simplification.", "In our test, a finer set of wavevectors typically moved the Grüneisen parameter of a group of modes by under 0.1, but by up to 0.4, and its mean frequency by up to 6%.", "The listed modes are at the volume of 0 K, and their Grüneisen parameters are for pressure from all sides. A single mode's is less sure than a group's, above all at a low frequency.", "In a metal the axes are much less sure than their mean.", "Left out are defects, melting and other changes of phase, and any anharmonicity beyond the modes' shift with strain.", "A mean coefficient is over the directions, and at one temperature unless a range is named. The bulk moduli are Reuss's bound. Those at 0 and 300 K are the static lattice's at those temperatures' volumes, so they have only the softening that comes from swelling. The modes are grouped by frequency, and their Grüneisen parameters are weighted by heat capacity. Those, the thermal pressures and any compliances are at the volume of 0 K with zero-point motion, and the mean coefficient is the thermal pressure over three times the modulus there.", "Wavevectors q are in the reciprocal axes of the conventional cell."], "caution": "Some of these results are doubtful; see the notes after them.", "values": {"mean_linear_expansion_at_300_K_1e-6_per_K": 18.5, "expansion_by_axis_at_300_K_1e-6_per_K": {"a": 23, "b": 23, "c": 10.5}, "thermal_pressure_by_axis_at_300_K_MPa_per_K": {"a": 4.0, "b": 4.0, "c": 3.9}, "compliances_at_0_K_per_TPa": {"S11 + S12": 9.95, "S13": -4.45, "S33": 11.9}, "mean_linear_expansion_by_temperature_1e-6_per_K": {"100 K": 14.4, "200 K": 17.7, "300 K": 18.5, "400 K": 18.8, "500 K": 19.0, "700 K": 19.2, "1000 K": null, "1300 K": null}, "mean_linear_expansion_from_300_to_1000_K_1e-6_per_K": null, "fully_quasi_harmonic_expansion_at_300_K_1e-6_per_K": 21, "electrons_part_of_expansion_1e-6_per_K": 0.1, "mean_gruneisen_parameter_at_300_K": 2.01, "mean_frequency_by_third_of_the_modes_cm-1": {"lowest": 67, "middle": 129, "highest": 183}, "gruneisen_parameter_by_third_of_the_modes": {"lowest": 1.9, "middle": 2.2, "highest": 2.0}, "part_of_mean_expansion_by_third_of_the_modes_1e-6_per_K": {"lowest": 6.0, "middle": 6.6, "highest": 5.8}, "thermal_pressure_at_300_K_MPa_per_K": 4.0, "zero_point_swelling_percent_of_volume": 0.52, "volume_at_300_K_Å3_per_atom": 20.73, "density_at_300_K_g_per_cm3": 6.43, "static_bulk_modulus_GPa": 73, "bulk_modulus_at_0_K_GPa": 71, "bulk_modulus_at_300_K_GPa": 68, "heat_capacity_at_constant_pressure_at_300_K_J_per_K_mol_atoms": 25.1, "specific_heat_at_300_K_J_per_g_K": 0.313, "electrons_part_of_heat_capacity_J_per_K_mol_atoms": 0.2, "calculated_wavevectors": [{"at": "q = (0, 0, 1)", "percent_of_zone": 25.0, "modes_as_cm-1_and_gruneisen_parameter": [[50, 1.6], [50, 1.6], [63, 2.4], [63, 2.4], [90, 2.1], [94, 2.1], [126, 2.5], [126, 2.5], [126, 2.2], [146, 1.8], [156, 1.6], [156, 1.6], [181, 2.14], [181, 2.14], [256, 1.8]]}, {"at": "q = (1/2, 0, 1/2)", "percent_of_zone": 50.0, "modes_as_cm-1_and_gruneisen_parameter": [[55, 1.4], [57, 2.2], [58, 2.7], [73, 1.8], [85, 1.9], [95, 2.4], [122, 1.8], [134, 2.6], [149, 2.4], [153, 2.1], [157, 2.0], [157, 1.9], [161, 1.7], [166, 2.0], [254, 1.91]]}, {"at": "q = (1/2, 1/2, 0)", "percent_of_zone": 25.0, "modes_as_cm-1_and_gruneisen_parameter": [[59, 0.5], [65, 0.9], [69, 2.6], [85, 2.2], [88, 2.0], [114, 2.6], [123, 1.5], [129, 2.2], [129, 1.9], [152, 1.5], [160, 1.8], [166, 2.2], [169, 2.4], [178, 2.41], [260, 1.86]]}]}, "measured": ["Measured: volume 20.49 Å³/atom (diffraction)."], "structure": {"cell": {"a": 4.323, "c": 10.895}, "sites": [["Ca", "2a", 0, 0, 0], ["Ag", "4d", 0, 0.5, 0.25], ["Ge", "4e", 0, 0, 0.3901]], "relaxed_in": "r²SCAN", "starting_structure": "a measured one from the Crystallography Open Database"}, "ground_state": {"method": "r²SCAN", "program": "dft", "energy_above_hull_meV_per_atom": 14, "magnetic_order": "none"}, "notes_on_the_results": {"notes": ["The wavevectors were chosen by the learned potentials PET-OMAD and PET-MAD, which give 24.1 and 17.9 × 10⁻⁶/K for the mean coefficient at 300 K, on structures that the potentials relaxed and DFT didn't. In our tests such a set typically missed a denser one's mean coefficient by 1%, and one time in ten by 4%, and an axis by three times as much.", "By 1000 K its length along an axis has changed by over 1.7%, beyond which this first-order theory isn't trusted. At face value, and if the crystal stays solid, its mean coefficients in 10⁻⁶/K are 19.3 at 1000 K, 19.4 at 1300 K and an average of 19.1 from 300 to 1000 K, none of which is counted as a result.", "No mode at these wavevectors has a negative Grüneisen parameter.", "In DFT the crystal has no imaginary mode at the wavevectors that were calculated for these numbers, near the volume that zero-point motion gives it. The electrons are smeared by 0.25 eV, which can hide an instability that comes from states near the Fermi level. The crystal is stable throughout the zone in the learned potentials PET-OMAD, PET-MAD and PET-OMat, on structures that the potentials relaxed and DFT didn't.", "A separate calculation of its harmonic spectrum, by frozen waves, found no imaginary mode at its own wavevectors."]}, "run_times": {"this_property": ["The learned potential PET-OMAD, relaxation, and quasi-harmonic phonons in supercells (5-atom unit cell): 54 s on 4 vCPUs (Intel Xeon).", "The learned potential PET-MAD, relaxation, and quasi-harmonic phonons in supercells (5-atom unit cell): 71 s on 4 vCPUs (Intel Xeon).", "The learned potential PET-OMat, relaxation, and quasi-harmonic phonons in supercells (5-atom unit cell): 55 s on 4 vCPUs (Intel Xeon).", "r²SCAN single point, 20 runs: from 16 s (5 atoms, 864 k-points) to 77 s (10 atoms, 128 k-points, 526 eV cutoff) on 4 vCPUs (Intel Xeon), summing to 13 min.", "r²SCAN single point, 36 runs (10 atoms): from 11 s to 31 s (both of those: 162 k-points) on 16 vCPUs (Intel Xeon), summing to 12 min.", "Together these used 4.4 vCPU-hours."]}}